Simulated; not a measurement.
{"material": "amorphous AlPO₄ on monolayer MoS₂", "family": "amorphous insulators on monolayer channels", "design": {"channel": "MoS2", "host": "P", "guest": "Al", "share": 0.5, "nitrogen": 0}, "what": "one cell of amorphous AlPO₄", "formula": "Al19O76P19", "method": "Quenched from the melt with the learned potential PET-MAD, which also gave the vibrations, and relaxed with its cell in r²SCAN (our DFT code). The gap with vibrations is from one snapshot, so its difference from the gap at rest is noisy. A gap is at Γ. It passes over one filled level for every 20 anions, and up to as many empty ones that are spread over fewer than ten atoms. The optical permittivity is from r²SCAN in VASP.", "check_against_measurements": {"summary": "This method failed its check, against 20 barriers for holes by photoemission on MoS₂ and WS₂ of one or more layers. A change of insulator was 1.31 eV off (root mean square), where 0.5 was allowed and predicting no change gives 1.28. The values were 1.0 eV off, and the worst, one each of TiO₂ and ZnO, 2.5 eV. Three changes of channel on silica were 0.95 eV off, against 0.57. Six conduction edges by internal photoemission were from 0.4 eV too low to 1.4 eV too high. These figures are from before hydrogen was tethered to the anions in the melt. The channel's gap, which the barrier for electrons subtracts, is unchecked, as are the density, the permittivity and the bonds.", "properties": {}}, "caveats": ["By our own rule, a cell is partly crystallised if its cations' strongest Bragg peak is over half a perfect crystal's. Glassy ones have 0.15 to 0.4 of it, and some lie between.", "The hybrid's gaps of these glasses can miss those of real films by about 2 eV either way. Silica's is 9.9 eV against a measured 8.9 (Afanas'ev and Stesmans, 2000)."], "quench_ps": 13.8, "partly_crystallised": false, "density_g_cm3": 2.142, "optical_permittivity_zz": 2.053, "gap_ev": {"r2scan": 5.511, "hse06": 6.561, "dielectric_dependent_pbe0": 9.756, "dielectric_dependent_pbe0_with_vibrations": 9.357}, "cations": {"Al": {"anions_around": 4.211, "median_bond_angstrom": 1.767}, "P": {"anions_around": 4.0, "median_bond_angstrom": 1.53}}, "largest_force_left_ev_angstrom": 0.062, "structure_from_learned_potential": {"lattice_angstrom": [[12.17, 0.0, 0.0], [0.0, 12.17, 0.0], [0.0, 0.0, 12.17]], "sites_fractional": [["Al", 0.8618, 0.4874, 0.1596], ["O", 0.8338, 0.1525, 0.6843], ["O", 0.9139, 0.6643, 0.3595], ["O", 0.9307, 0.8162, 0.154], ["O", 0.484, 0.5321, 0.7584], ["O", 0.7374, 0.9698, 0.0966], ["Al", 0.2233, 0.9747, 0.2219], ["Al", 0.1586, 0.8243, 0.4487], ["O", 0.1039, 0.5418, 0.6648], ["P", 0.1605, 0.2102, 0.2757], ["O", 0.9244, 0.507, 0.0259], ["O", 0.8253, 0.465, 0.3112], ["P", 0.4292, 0.9352, 0.0682], ["O", 0.5404, 0.685, 0.6292], ["O", 0.3223, 0.9276, 0.1304], ["O", 0.8096, 0.3462, 0.1492], ["O", 0.6073, 0.6452, 0.9896], ["P", 0.9843, 0.9016, 0.2261], ["O", 0.0026, 0.0672, 0.4418], ["O", 0.2178, 0.8365, 0.8987], ["P", 0.2833, 0.6358, 0.1127], ["Al", 0.6461, 0.9001, 0.1781], ["O", 0.6252, 0.0955, 0.6686], ["O", 0.4611, 0.3258, 0.6819], ["Al", 0.8049, 0.2703, 0.0282], ["P", 0.9857, 0.4155, 0.9636], ["O", 0.4588, 0.7223, 0.8157], ["O", 0.0902, 0.9445, 0.1762], ["O", 0.4669, 0.8322, 0.3486], ["O", 0.5856, 0.1474, 0.4421], ["O", 0.3239, 0.2503, 0.5547], ["O", 0.1355, 0.9396, 0.5347], ["O", 0.5293, 0.9673, 0.8231], ["O", 0.119, 0.3602, 0.5779], ["P", 0.452, 0.061, 0.8603], ["P", 0.5602, 0.6316, 0.5073], ["O", 0.1887, 0.5321, 0.4786], ["O", 0.1773, 0.6324, 0.874], ["O", 0.2749, 0.4333, 0.803], ["Al", 0.9455, 0.5241, 0.3607], ["Al", 0.6626, 0.0039, 0.7815], ["O", 0.8557, 0.8289, 0.4756], ["P", 0.1011, 0.4829, 0.5543], ["O", 0.3653, 0.1006, 0.7892], ["O", 0.3633, 0.456, 0.557], ["O", 0.1168, 0.1307, 0.6023], ["P", 0.0584, 0.0359, 0.5474], ["Al", 0.1831, 0.2419, 0.5382], ["O", 0.1921, 0.3207, 0.2266], ["O", 0.7816, 0.9513, 0.7125], ["Al", 0.314, 0.5973, 0.5209], ["Al", 0.7807, 0.3291, 0.2935], ["P", 0.5771, 0.8478, 0.4047], ["P", 0.451, 0.6451, 0.7179], ["O", 0.3412, 0.6491, 0.6583], ["Al", 0.4765, 0.6988, 0.9581], ["O", 0.7514, 0.5825, 0.1288], ["O", 0.4933, 0.3268, 0.475], ["P", 0.8385, 0.0345, 0.6365], ["P", 0.5894, 0.2746, 0.8949], ["Al", 0.6354, 0.0459, 0.5292], ["O", 0.2318, 0.5259, 0.1398], ["P", 0.1558, 0.74, 0.9346], ["O", 0.1712, 0.2176, 0.3997], ["O", 0.2368, 0.1169, 0.2362], ["O", 0.0754, 0.372, 0.0421], ["O", 0.3765, 0.622, 0.0297], ["O", 0.0303, 0.753, 0.9485], ["O", 0.6446, 0.3224, 0.3464], ["O", 0.4468, 0.6253, 0.4526], ["O", 0.0092, 0.4919, 0.2311], ["O", 0.5404, 0.1548, 0.8942], ["O", 0.6204, 0.7335, 0.4457], ["O", 0.8434, 0.1327, 0.0419], ["O", 0.6567, 0.8991, 0.3233], ["O", 0.683, 0.29, 0.5513], ["P", 0.9446, 0.7634, 0.4289], ["O", 0.962, 0.9986, 0.6297], ["O", 0.6306, 0.5355, 0.5106], ["P", 0.4064, 0.3419, 0.5709], ["O", 0.3258, 0.6904, 0.2183], ["O", 0.9917, 0.4906, 0.4915], ["O", 0.7255, 0.0418, 0.9039], ["O", 0.792, 0.7345, 0.9932], ["O", 0.2395, 0.8841, 0.3338], ["O", 0.048, 0.7401, 0.4973], ["O", 0.037, 0.4529, 0.8569], ["O", 0.8945, 0.945, 0.9689], ["O", 0.9063, 0.9941, 0.2555], ["O", 0.269, 0.7278, 0.4559], ["O", 0.6558, 0.7619, 0.1474], ["O", 0.5679, 0.9224, 0.5055], ["Al", 0.7036, 0.2213, 0.675], ["Al", 0.9362, 0.1203, 0.3236], ["O", 0.4949, 0.3547, 0.8992], ["O", 0.6634, 0.2808, 0.9942], ["O", 0.0195, 0.8412, 0.337], ["O", 0.1924, 0.7128, 0.0647], ["Al", 0.3373, 0.7724, 0.336], ["O", 0.4601, 0.8304, 0.0113], ["Al", 0.1569, 0.5104, 0.7989], ["Al", 0.9151, 0.8069, 0.0089], ["P", 0.7038, 0.6784, 0.0649], ["Al", 0.1241, 0.4319, 0.1636], ["O", 0.9012, 0.3246, 0.9374], ["O", 0.8367, 0.2127, 0.3455], ["O", 0.5219, 0.968, 0.1455], ["O", 0.4101, 0.0285, 0.9805], ["Al", 0.4111, 0.4108, 0.7922], ["O", 0.042, 0.1814, 0.2457], ["O", 0.781, 0.0362, 0.5247], ["P", 0.8013, 0.022, 0.0024], ["P", 0.6071, 0.2714, 0.4522], ["O", 0.6628, 0.2875, 0.7932]]}, "structure_after_r2scan": {"lattice_angstrom": [[12.125, 0.203, -0.002], [0.203, 12.354, 0.114], [-0.002, 0.114, 11.995]], "sites_fractional": [["Al", 0.8637, 0.4887, 0.157], ["O", 0.8377, 0.1492, 0.6804], ["O", 0.9288, 0.6649, 0.3562], ["O", 0.9264, 0.8242, 0.1607], ["O", 0.4856, 0.5263, 0.7574], ["O", 0.7293, 0.977, 0.0917], ["Al", 0.2201, 0.971, 0.2273], ["Al", 0.151, 0.8231, 0.4499], ["O", 0.1041, 0.5459, 0.6636], ["P", 0.1572, 0.2086, 0.2754], ["O", 0.9208, 0.5043, 0.0189], ["O", 0.8283, 0.4693, 0.3113], ["P", 0.4196, 0.9339, 0.0624], ["O", 0.5342, 0.679, 0.6246], ["O", 0.3125, 0.9293, 0.1251], ["O", 0.8128, 0.3506, 0.1503], ["O", 0.6101, 0.6536, 0.9871], ["P", 0.9797, 0.908, 0.2314], ["O", 0.0114, 0.0664, 0.4391], ["O", 0.2245, 0.816, 0.8989], ["P", 0.2875, 0.6308, 0.1224], ["Al", 0.6407, 0.9038, 0.1725], ["O", 0.6311, 0.0935, 0.6638], ["O", 0.4612, 0.3254, 0.6767], ["Al", 0.8089, 0.2718, 0.032], ["P", 0.9868, 0.4144, 0.959], ["O", 0.4548, 0.7147, 0.8135], ["O", 0.0856, 0.9483, 0.1808], ["O", 0.4577, 0.843, 0.3573], ["O", 0.5972, 0.1476, 0.4335], ["O", 0.3205, 0.2579, 0.5486], ["O", 0.1448, 0.9383, 0.5367], ["O", 0.5419, 0.9729, 0.8306], ["O", 0.1178, 0.3614, 0.5892], ["P", 0.4594, 0.0661, 0.8609], ["P", 0.5533, 0.6348, 0.499], ["O", 0.185, 0.5246, 0.4754], ["O", 0.1676, 0.6199, 0.8862], ["O", 0.2753, 0.4322, 0.8001], ["Al", 0.949, 0.5247, 0.3589], ["Al", 0.6724, 0.0058, 0.7809], ["O", 0.8395, 0.8168, 0.4698], ["P", 0.0986, 0.4815, 0.5568], ["O", 0.3843, 0.113, 0.7779], ["O", 0.3696, 0.4584, 0.546], ["O", 0.1229, 0.1288, 0.6018], ["P", 0.0675, 0.0353, 0.5474], ["Al", 0.1794, 0.2448, 0.5397], ["O", 0.1955, 0.3108, 0.2167], ["O", 0.7918, 0.9503, 0.7137], ["Al", 0.3062, 0.5934, 0.5201], ["Al", 0.7851, 0.3361, 0.2966], ["P", 0.5723, 0.8532, 0.4055], ["P", 0.4479, 0.6382, 0.7165], ["O", 0.3366, 0.6412, 0.6586], ["Al", 0.4733, 0.6993, 0.9588], ["O", 0.7556, 0.5896, 0.1285], ["O", 0.4915, 0.319, 0.4671], ["P", 0.846, 0.0327, 0.6352], ["P", 0.5892, 0.2691, 0.9009], ["Al", 0.6436, 0.044, 0.5238], ["O", 0.2415, 0.5208, 0.1511], ["P", 0.1551, 0.73, 0.9411], ["O", 0.1556, 0.2308, 0.3997], ["O", 0.2342, 0.1095, 0.2528], ["O", 0.0843, 0.3798, 0.0355], ["O", 0.3796, 0.6207, 0.0355], ["O", 0.0309, 0.7565, 0.9551], ["O", 0.6464, 0.326, 0.3415], ["O", 0.4374, 0.6377, 0.4439], ["O", 0.0131, 0.4889, 0.2283], ["O", 0.5384, 0.1537, 0.9166], ["O", 0.6145, 0.7363, 0.4434], ["O", 0.8439, 0.1342, 0.05], ["O", 0.649, 0.9018, 0.3193], ["O", 0.6814, 0.2893, 0.5493], ["P", 0.9402, 0.7617, 0.4317], ["O", 0.9709, 0.9978, 0.6299], ["O", 0.6212, 0.5362, 0.4955], ["P", 0.4061, 0.3426, 0.5641], ["O", 0.3297, 0.6852, 0.2268], ["O", 0.9878, 0.4892, 0.4948], ["O", 0.7356, 0.0571, 0.8977], ["O", 0.7937, 0.7421, 0.9926], ["O", 0.237, 0.8751, 0.335], ["O", 0.0398, 0.7467, 0.5092], ["O", 0.0317, 0.4487, 0.8468], ["O", 0.8959, 0.9498, 0.9736], ["O", 0.9008, 0.0013, 0.2596], ["O", 0.256, 0.7212, 0.4608], ["O", 0.6555, 0.7673, 0.1461], ["O", 0.573, 0.9251, 0.5079], ["Al", 0.7049, 0.2171, 0.6732], ["Al", 0.9377, 0.1243, 0.3239], ["O", 0.4939, 0.3505, 0.8999], ["O", 0.6665, 0.2815, 0.9981], ["O", 0.015, 0.8467, 0.3449], ["O", 0.1898, 0.7037, 0.0741], ["Al", 0.3398, 0.7631, 0.3485], ["O", 0.4528, 0.8297, 0.0076], ["Al", 0.1545, 0.508, 0.7994], ["Al", 0.9147, 0.8125, 0.0138], ["P", 0.7055, 0.6854, 0.0634], ["Al", 0.1314, 0.4306, 0.1615], ["O", 0.9083, 0.3204, 0.9408], ["O", 0.843, 0.2212, 0.3532], ["O", 0.5126, 0.9671, 0.1383], ["O", 0.398, 0.0249, 0.9702], ["Al", 0.4122, 0.4078, 0.7895], ["O", 0.0404, 0.1818, 0.2388], ["O", 0.7902, 0.0322, 0.5207], ["P", 0.8021, 0.0293, 0.0036], ["P", 0.6099, 0.2699, 0.4466], ["O", 0.6588, 0.2741, 0.7946]]}, "run_times": ["r²SCAN and HSE06 on the channel in our DFT code, 2 runs (3 to 12 atoms): 8 to 30 s each on 16 vCPUs (AMD EPYC, Intel Xeon).", "melt, quench and vibrations of the glass with PET-MAD, 6 runs (114 atoms): 1,860 to 2,666 s each on 4 vCPUs (AMD EPYC, Intel Xeon).", "r²SCAN relaxation of the glass in our DFT code, 6 runs (114 atoms): 264 to 468 s each on 16 vCPUs (AMD EPYC, Intel Xeon).", "levels of the glass in our DFT code, once with HSE06 and twice with dielectric-dependent PBE0, 6 runs (114 atoms): 201 to 422 s each on 16 vCPUs (AMD EPYC).", "melt and quench of the film with PET-MAD, 16 runs (138 atoms): 1,365 to 2,712 s each on 4 vCPUs (AMD EPYC, Intel Xeon).", "relaxation of the sheet on the film with PET-MAD and D3, 16 runs (174 atoms): 286 to 828 s each on 4 vCPUs (AMD EPYC, Intel Xeon).", "r²SCAN+rVV10 relaxation of the stack in our DFT code, 16 runs (174 atoms): 56 to 280 s each on 16 vCPUs (AMD EPYC, Intel Xeon)."]}